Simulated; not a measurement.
{"formula": "Sc8CuC4", "space_group": "I4/m", "property": "relaxed structure and formation energy", "method": {"name": "r²SCAN", "program": "dft", "known_error": "On alloys and other crystals with few anions or none in our tests, it missed measured formation enthalpies by 0.05 eV per atom and volumes by 1.5% on average. Its competing phases and elements may have used any of our builds. Put on one zero, their energies agreed within 0.13 meV per atom in nine of ten, but about one magnetic run in fifty ended in another state."}, "notes": ["A learned potential took the relaxation's first steps, and DFT finished it. No distortion of lower symmetry was looked for, except any that an order of spins or orbitals brings, so the crystal may be unstable against one.", "The hull is built from a list of measured and predicted phases of these elements, in the same method. Most of those were relaxed by a learned potential and then loosely by DFT, which in a few left the potential's cell as it was.", "In our tests the cohesive energies of 22 transition metals missed by 0.4 eV per atom on average, and a compound carries its elements' errors in proportion.", "The states at the Fermi level are averaged over about 0.1 eV.", "A label such as Sc1 counts that element's sites, in the structure's order.", "The formation energy is relative to hcp Sc (ferromagnetic in r²SCAN, unlike the real metal; the moments lower that metal by about 40 meV per Sc atom), fcc Cu and graphite.", "Our list of phases has no other structure of this formula, so none was compared."], "structure": {"cell": {"a": 11.379, "c": 3.377}, "sites": [["Sc", "8h", 0.0448, 0.3405, 0], ["Sc", "8h", 0.3161, 0.3543, 0], ["Cu", "2a", 0, 0, 0], ["C", "8h", 0.1532, 0.6758, 0]], "relaxed_in": "r²SCAN", "before_relaxation": {"source": "a calculated one from the Alexandria database", "space_group": "I4/m", "cell": {"a": 11.427, "c": 3.375}, "sites": [["Sc", "8h", 0.0448, 0.3403, 0], ["Sc", "8h", 0.3157, 0.3537, 0], ["Cu", "2a", 0, 0, 0], ["C", "8h", 0.153, 0.6763, 0]]}}, "values": {"formation_energy_eV_per_atom": -0.449, "energy_above_hull_meV_per_atom": 106, "cohesive_energy_eV_per_atom": 5.57, "band_gap_eV": 0.0, "states_at_fermi_level_per_eV_per_atom": 0.49, "unenhanced_sommerfeld_coefficient_mJ_per_K2_per_mol_of_atoms": 1.16, "density_g_per_cm3": 3.58, "volume_Å3_per_atom": 16.82, "magnetic_order": "none", "dimensions_of_bonding": 3, "is_polar": false, "nearest_neighbours_Å": {"Sc–C": 2.25, "Sc–Cu": 3.16}, "neighbours": {"Sc1": "3 C (2 at 2.25 and 1 at 2.26 Å) and 11 Sc at 3.09 to 3.38 Å", "Sc2": "3 C (1 at 2.29 and 2 at 2.33 Å), 9 Sc at 3.09 to 3.38 Å and 2 Cu at 3.16 Å", "Cu": "8 Sc at 3.16 Å and 2 Cu at 3.38 Å", "C": "6 Sc at 2.25 to 2.33 Å [CSc₆ octahedron, angles 85 to 97°]"}, "lowest_mixture_of_other_formulas": [{"formula": "Sc2C", "space_group": "R-3m", "share_of_atoms": 0.731, "formation_energy_eV_per_atom": -0.579, "structure_is_by_analogy": true}, {"formula": "Sc3Cu3C", "space_group": "Fd-3m", "share_of_atoms": 0.179, "formation_energy_eV_per_atom": -0.416, "structure_is_by_analogy": true}, {"formula": "Sc4C3", "space_group": "I-43d", "share_of_atoms": 0.09, "formation_energy_eV_per_atom": -0.641, "structure_is_from": "the Materials Project"}], "energy_above_that_mixture_meV_per_atom": 106}, "notes_on_the_results": {"notes": ["Through its 3 C, Sc1 shares an edge with 1 Sc, and corners with 13 Sc (Sc–C–Sc 89 to 178°). Through its 3 C, Sc2 shares edges with 3 Sc, and corners with 9 Sc (Sc–C–Sc 90 to 178°). That count leaves out Cu.", "No lower state came from starting with parallel or opposed spins."]}, "run_times": {"relaxation_and_ground_state": ["The learned potential PET-MAD, first guess at the structure, which DFT may not use (13 atoms): 10 s on 4 vCPUs (AMD EPYC).", "r²SCAN single point, 7 runs (13 atoms): from 11 s (135 k-points, light settings) to 18 s (135 k-points, spin-polarised, light settings) on 4 vCPUs (AMD EPYC), summing to 1.7 min.", "r²SCAN single point, 6 runs: from 9 s (13 atoms, 135 k-points, spin-polarised, light settings) to 17 s (26 atoms, 96 k-points, spin-polarised, light settings) on 16 vCPUs (AMD EPYC), summing to 73 s.", "r²SCAN relaxation (13 atoms, 192 k-points, 6 steps): 16 s on 16 vCPUs (AMD EPYC).", "r²SCAN single point with band energies (13 atoms, 192 k-points, bands at 168 k-points): 9 s on 16 vCPUs (AMD EPYC).", "Together these used 34 vCPU-minutes."]}}